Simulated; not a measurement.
{"formula": "CrPd5Au6", "space_group": "Immm", "property": "magnetic ground state among collinear orders", "method": {"name": "r²SCAN", "program": "dft", "known_error": "On metals of V to Ni other than oxides and halides in our tests, it told rightly whether a magnet has a net moment or is an antiferromagnet in 82 of 96, made strong magnets' net moments 14% too large on average, and gave moments to 13 of 22 that have no magnetic order. Its competing phases and elements may have used any of our builds. Put on one zero, their energies agreed within 0.13 meV per atom in nine of ten, but about one magnetic run in fifty ended in another state."}, "notes": ["The moments are spins alone, and a site's is that within a sphere whose radius is about 0.4 of its atom's shortest bond.", "A label such as Pd2 counts that element's sites, in the structure's order.", "The values with spin–orbit coupling rest on a further run, with no atom moved and the spins started along c. All the others leave it out.", "r²SCAN puts the magnetic metals Cr, Fe and Co too low in energy beside many of their compounds, so one that has been made can seem unstable, most of all where that element is among its competing phases.", "Plain r²SCAN's moments in the antiferromagnetic metals that we tested were about right where the measured ones are large, but 1 to 2 μB too high where those are about 2 μB or less. Plain r²SCAN also gives moments, small or large, to many metals that have no magnetic order."], "caution": "Some of these results are doubtful; see the notes after them.", "values": {"magnetic_order": "antiferromagnetic", "kind_of_order_is_decided_in_this_method": true, "net_moment_μB_per_formula_unit": 0.0, "site_moments_μB": {"Cr": [3.68, -3.68], "Pd2": [0.04, -0.04]}, "with_spin_orbit": {"sizes_of_spin_moments_μB": {"Cr": 3.67}}, "without_it_on_the_same_k_points": {"sizes_of_spin_moments_μB": {"Cr": 3.68}}, "list_of_orders": [{"order": "the ground state's order (spins opposed in all of the Cr–Cr pairs at 4.03 Å and half at 7.51 Å)", "energy_meV_per_magnetic_atom": -35}, {"order": "spins opposed in none of the Cr–Cr pairs at 4.03 Å and all at 7.51 Å", "energy_meV_per_magnetic_atom": -28}, {"order": "spins opposed in none of the Cr–Cr pairs at 4.03 Å and half at 7.51 Å", "energy_meV_per_magnetic_atom": -20}, {"order": "parallel spins", "energy_meV_per_magnetic_atom": 0}]}, "structure": {"cell": {"a": 4.038, "b": 7.922, "c": 12.128}, "sites": [["Cr", "2a", 0, 0, 0], ["Pd", "2d", 0.5, 0, 0.5], ["Pd", "4i", 0, 0, 0.3322], ["Pd", "4j", 0.5, 0, 0.162], ["Au", "4h", 0, 0.2486, 0.5], ["Au", "8l", 0, 0.2506, 0.1667]], "relaxed_in": "r²SCAN", "starting_structure": "a calculated one from the Alexandria database"}, "ground_state": {"method": "r²SCAN", "program": "dft", "energy_above_hull_meV_per_atom": 11}, "notes_on_the_results": {"notes": ["By their coarse meshes of k-points, the list's energies can be several meV off.", "Spins are opposed in all of the Cr–Cr pairs at 4.04 Å. The spins form alternating (110) layers, 3.6 Å apart.", "This is the lowest state found from four collinear starts. The list's distances and energies, per Cr, are from rougher runs with fewer k-points, on the structure relaxed from parallel spins. With the two compared states relaxed and with the full k-points, this state lies 43 meV per Cr below parallel spins."]}}